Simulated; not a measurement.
{"formula": "ZnAl2O4", "space_group": "Fd-3m", "property": "relaxed structure and ground state", "method": {"name": "PBE", "program": "VASP 6.6.1", "in_general": "The crystal is relaxed with density functional theory in VASP, a plane-wave PAW code, using PBE, a GGA functional, with spin. DFT starts from a learned potential's guess (PET-MAD or PET-OMat) where that lies near the starting structure, and from the starting structure too where the guess goes far. A few collinear magnetic orders are tried wherever a moment survives, and the relaxation keeps the starting symmetry unless such an order lowers it. All this is at 0 K, for perfectly ordered crystals, without zero-point energy, spin–orbit coupling, a Hubbard U or long-range dispersion forces. VASP gives the energies, forces and stresses, and our own optimiser moves the atoms and the cell, with the stress corrected for the finite cutoff."}, "structure": {"origin_choice": 2, "cell": {"a": 8.172}, "sites": [["Zn", "8a", 0.125, 0.125, 0.125], ["Al", "16d", 0.5, 0.5, 0.5], ["O", "32e", 0.2643, 0.2643, 0.2643]], "relaxed_in": "PBE", "starting_structure": "a measured one from the Crystallography Open Database", "before_relaxation": {"space_group": "Fd-3m", "origin_choice": 2, "cell": {"a": 8.085}, "sites": [["Zn", "8a", 0.125, 0.125, 0.125], ["Al", "16d", 0.5, 0.5, 0.5], ["O", "32e", 0.2644, 0.2644, 0.2644]]}}, "values": {"volume_Å3_per_atom": 9.75, "density_g_per_cm3": 4.46, "formation_energy_eV_per_atom": -2.6, "band_gap_eV": 3.86, "least_direct_gap_eV": 3.86, "magnetic_order": "none"}, "measured": ["Measured at an unlisted temperature: a = 8.085 Å (Popovic et al., American Mineralogist, 2009; COD 9013642). The relaxed volume is 3.3% larger. In the measured cell, the relaxed fractional coordinates put every atom within 0.01 Å of its measured place."], "notes_on_the_results": {"notes": ["Relaxed ZnAl₂O₄: space group Fd-3m, 14 atoms in the primitive cell, 9.75 Å³ per atom, 4.46 g/cm³", "Neighbours: Zn has 4 O at 1.97 Å [ZnO₄ tetrahedron]. Al has 6 O at 1.93 Å [AlO₆ octahedron, angles 83 to 97°]. O has 3 Al at 1.93 Å and 1 Zn at 1.97 Å. The shortest Al–Al distance is 2.89 Å, Zn–Al 3.39 Å and Zn–Zn 3.54 Å.", "Formation energy: −2.600 eV per atom, from hcp Zn (space group P6_3/mmc), fcc Al (space group Fm-3m) and O₂ molecules.", "Magnetism: no moments survive from a start with parallel spins.", "Band gap (PBE): 3.86 eV, direct, at Γ."]}, "run_times": {"this_calculation": ["VASP, PBE single point, 2 runs (14 atoms): 16 s (5×5×5 k-mesh) and 24 s (4×4×4 k-mesh, spin-polarised, light settings) on 16 vCPUs.", "The learned potential PET-OMat, finite-difference Hessian to precondition DFT's relaxation (14 atoms): 11 s on 4 vCPUs (AMD EPYC).", "VASP, PBE relaxation (14 atoms, 4×4×4 k-mesh, 3 steps): 44 s on 16 vCPUs (AMD EPYC).", "VASP, PBE single point with band energies (14 atoms, 4×4×4 k-mesh, bands at 52 k-points): 59 s on 16 vCPUs (Intel Xeon).", "Together these used 39 vCPU-minutes."]}}